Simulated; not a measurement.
{"formula": "Sc2Cr4Zn3C3", "space_group": "C2/c", "property": "relaxed structure and formation energy", "method": {"name": "r²SCAN", "program": "dft", "known_error": "On magnetic metals in our tests, it missed measured formation enthalpies by 0.08 eV per atom and volumes by 2% on average. Its competing phases and elements may have used any of our builds. Put on one zero, their energies agreed within 0.13 meV per atom in nine of ten, but about one magnetic run in fifty ended in another state."}, "notes": ["A learned potential took the relaxation's first steps, and DFT finished it. No distortion of lower symmetry was looked for, except any that an order of spins or orbitals brings, so the crystal may be unstable against one.", "The hull is built from a list of measured and predicted phases of these elements, in the same method. Most of those were relaxed by a learned potential and then loosely by DFT, which in a few left the potential's cell as it was.", "In our tests the cohesive energies of 22 transition metals missed by 0.4 eV per atom on average, and a compound carries its elements' errors in proportion.", "A label such as Cr1 counts that element's sites, in the structure's order.", "Our list of phases has no other structure of this formula, so none was compared.", "r²SCAN puts the magnetic metals Cr, Fe and Co too low in energy beside many of their compounds, so one that has been made can seem unstable, most of all where that element is among its competing phases. In our tests, the formation energies of CoSb, Co₂P, Zr₂Co, HfCo₂, FeGe, FeSi and Cr₃Si lay about 0.1 to 0.2 eV per atom above measured ones, but those of Pt's alloys with Cr or Fe (CrPt₃, FePt, FePt₃ and Fe₃Pt) lay about as far below.", "r²SCAN can give a metal moments that are too large, or that the real one lacks, and can choose the wrong order."], "caution": "Some of these results are doubtful; see the notes after them.", "structure": {"cell": {"a": 9, "b": 5.198, "c": 13.237, "beta": 103.64}, "sites": [["Sc", "8f", 0.0409, 0.0795, 0.8886], ["Cr", "8f", 0.1089, 0.4052, 0.0742], ["Cr", "8f", 0.2304, 0.4221, 0.4258], ["Zn", "4e", 0, 0.4278, 0.25], ["Zn", "8f", 0.2454, 0.1609, 0.2509], ["C", "4c", 0.25, 0.25, 0], ["C", "8f", 0.0866, 0.26, 0.4997]], "relaxed_in": "r²SCAN", "before_relaxation": {"source": "a calculated one from the Open Quantum Materials Database", "space_group": "C2/c", "cell": {"a": 8.961, "b": 5.191, "c": 13.17, "beta": 103.81}, "sites": [["Sc", "8f", 0.039, 0.0787, 0.8866], ["Cr", "8f", 0.1088, 0.4033, 0.0725], ["Cr", "8f", 0.2316, 0.4239, 0.4277], ["Zn", "4e", 0, 0.4256, 0.25], ["Zn", "8f", 0.2469, 0.1606, 0.2517], ["C", "4c", 0.25, 0.25, 0], ["C", "8f", 0.0867, 0.26, 0.5]]}}, "values": {"formation_energy_eV_per_atom": -0.307, "energy_above_hull_meV_per_atom": 0, "cohesive_energy_eV_per_atom": 4.41, "band_gap_eV": 0.0, "states_at_fermi_level_per_eV_per_atom": 0.36, "unenhanced_sommerfeld_coefficient_mJ_per_K2_per_mol_of_atoms": 0.84, "density_g_per_cm3": 5.85, "volume_Å3_per_atom": 12.54, "magnetic_order": "antiferromagnetic", "kind_of_order_is_decided_in_this_method": true, "net_moment_μB_per_formula_unit": 0.0, "dimensions_of_bonding": 3, "is_polar": false, "nearest_neighbours_Å": {"Cr–C": 1.95, "Sc–C": 2.27, "Zn–Zn": 2.59}, "neighbours": {"Sc": "3 C (1 at 2.27 and 2 at 2.28 Å), 8 Cr at 2.93 to 3.09 Å, 6 Zn at 3.06 to 3.26 Å and 2 Sc at 3.31 and 3.57 Å", "Cr1 and Cr2": "3 C at 1.95 to 1.99 Å, 5 Cr at 2.62 to 3.06 Å, 3 Zn at 2.69 to 2.73 Å and 4 Sc at 2.93 to 3.09 Å", "Zn1 and Zn2": "4 Zn at 2.59 to 2.61 Å, 4 Cr at 2.69 to 2.73 Å and 4 Sc at 3.06 to 3.26 Å", "C1 and C2": "4 Cr at 1.95 to 1.99 Å and 2 Sc at 2.27 to 2.28 Å [CCr₄Sc₂ octahedron, angles 83 to 102°]"}, "lowest_mixture_of_other_formulas": [{"formula": "Sc2Cr2C3", "space_group": "C2/m", "share_of_atoms": 0.583, "formation_energy_eV_per_atom": -0.442, "structure_is_by_analogy": true}, {"formula": "CrZn2", "space_group": "P6_3/mmc", "share_of_atoms": 0.375, "formation_energy_eV_per_atom": -0.114, "structure_is_by_analogy": true}, {"formula": "Cr", "share_of_atoms": 0.042}], "energy_above_that_mixture_meV_per_atom": -6}, "notes_on_the_results": {"notes": ["The states at the Fermi level are averaged over about 0.1 eV. Its bands overlap so little that this average may be what gives it most of them, so they and the Sommerfeld coefficient are only rough.", "Through its 3 C, Sc shares edges with 1 Sc and 2 Cr, and corners with 1 Sc (Sc–C–Sc 180°) and 8 Cr. Through its 3 C, each Cr shares edges with 1 Sc and 2 Cr, and corners with 4 Sc and 5 Cr (Cr–C–Cr 96 to 180°). That count leaves out Zn.", "The formation energy is relative to hcp Sc (ferromagnetic in r²SCAN, unlike the real metal; the moments lower that metal by about 40 meV per Sc atom), antiferromagnetic bcc Cr, hcp Zn and graphite.", "Any gap is under 0.05 eV, as the valence and conduction bands touch or nearly do. They are at most 0.01 eV apart."]}, "run_times": {"relaxation_and_ground_state": ["The learned potential PET-OMat, first guess at the structure, which DFT may not use (24 atoms): 11 s on 4 vCPUs (AMD EPYC).", "r²SCAN single point (24 atoms, 36 k-points, spin-polarised): 40 s on 4 vCPUs (Intel Xeon).", "r²SCAN single point, 31 runs: from 11 s (24 atoms, 160 k-points, light settings) to 3.0 min (48 atoms, 150 k-points, spin-polarised) on 16 vCPUs, summing to 26 min.", "r²SCAN relaxation, 5 runs (spin-polarised): from 55 s (24 atoms, 147 k-points, 5 steps) to 1.9 min (48 atoms, 72 k-points, 7 steps) on 16 vCPUs (AMD EPYC), summing to 6.0 min.", "r²SCAN single point with band energies (24 atoms, 300 k-points, bands at 203 k-points, spin-polarised): 2.3 min on 16 vCPUs (AMD EPYC).", "Together these used 9.2 vCPU-hours."]}}